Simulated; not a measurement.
{"property": "adsorption energy beyond DFT", "adsorbate": "Mo(CO)6", "adsorbate_name": "hexacarbonylmolybdenum", "adsorbate_formula": "C6MoO6", "surface": "bare monoclinic HfO₂(-111)", "series": ["Adsorption of the metal carbonyls on bare monoclinic HfO₂(-111), changing the metal", "Adsorption of compounds of Mo on bare monoclinic HfO₂(-111), changing the ligands", "Adsorption of Mo(CO)6 on bare oxides, changing the oxide", "Adsorption of Mo(CO)6 on monoclinic HfO₂(-111), changing how the surface is ended"], "definition": "The energy of the slab with one adsorbate, less those of the relaxed clean slab and the free adsorbate, so that a negative one means binding. It has no zero-point, thermal or spin–orbit term.", "slab": "The slab was cut from the bulk crystal, with 3 trilayers, of which the lowest is held. Its back is bare and relaxed. Its cell has 72 O and 36 Hf, and one adsorbate on one side, which is 0.76 per nm².", "structures": "A value beyond DFT is from single points on r²SCAN+rVV10's lattice and structures, and not at its own minimum. The structure with the adsorbate is the lowest found in which it stays whole, from poses that learned potentials proposed. 3 of its O are each bonded to 1 Hf of the surface; 1 of its C is bonded to 1 O of the surface.", "methods": {"RPA": "Exact exchange and the RPA's correlation on PBEsol's orbitals, with PAW, cutoffs of 570 eV for the orbitals and 200 eV for the response, and the DFT code's own corrections for that cutoff and for the mesh. It takes the whole slab, without spin, in a cell 26 Å high, with the Γ point, and the free adsorbate in a box. rSE adds renormalised single excitations.", "the functionals": "Plane-wave PAW DFT, with a dipole correction and Gaussian smearing of 0.01 eV, extrapolated to none. r²SCAN+rVV10 relaxed the slabs at a cutoff of 570 eV with the Γ point. rev-vdW-DF2, RPBE-D3, HSE06-D3 and ωB97M-V are self-consistent single points on those structures, at 510 eV (570 for ωB97M-V). D3 is the dftd3 library's, with zero damping for RPBE and Becke–Johnson damping for HSE06. The free adsorbate is in a box, at Γ, relaxed from a conformer that the learned potential OrbMol chose. The DFT code's cutoffs are the middle of a smooth edge, and its single points have its search for lower electronic states. The slab's runs have no spin, and that with the adsorbate was tested for a magnetic state."}, "known_errors": {"beyond DFT": "This sort of face and adsorbate is unchecked against measurements. Against 13 measured energies of small molecules on bare TiO₂, RPA+rSE erred by 0.23 eV (29%) on average, nearly all by binding too strongly, which missed our marks; RPA erred by 0.06 eV (8%) on average, which met our marks; r²SCAN+rVV10 erred by 0.14 eV (18%) in the same cases. rSE can overshoot in bonds to a metal with an empty d shell. In 76 adsorptions on covalent faces, mostly weak ones (with a median of 0.4 eV), correcting a cluster to CCSD(T) moved RPA+rSE by 0.03 eV (6%) on average, and the RPA alone lay 0.09 eV (17%) from the result. In tests of convergence alone, a finer mesh or a higher response cutoff moved the RPA by 0.01 eV (1%) on average.", "the functionals": "Against 25 measured energies of small molecules on bare MgO, TiO₂ and ZnO, r²SCAN+rVV10 passed our check. It missed them by 0.12 eV on average (20% of their mean), always binding too strongly, and changes between like cases by 0.08 eV (23%). The other methods' errors in the energies were 9% in rev-vdW-DF2, 17% in RPBE-D3, 24% in HSE06-D3 and 19% in ωB97M-V. None of those adsorbates had Mo, so this case counts as unchecked. In 76 adsorptions of molecules on silicon and, less often, its oxide and nitride, mostly weak ones, the mean differences from our values corrected to CCSD(T) were 8% (0.05 eV) for r²SCAN+rVV10, 10% for rev-vdW-DF2, 12% for ωB97M-V, 15% for RPBE-D3 and 17% for HSE06-D3. In 70 random cases, two searches that were at least as thorough as this one differed by over 0.05 eV in five (by up to 1.2 eV, or about 50%), and in a sixth only one of them found a minimum with the molecule whole. So a lower structure is missed in a few per cent or more. In 25 cases, 1.3 to 2 times the area moved the energy by 0.02 eV on average (1%), and 0.19 at most. In 27 cases on nine crystalline faces, a slab half as thick again moved it by 0.01 eV on average (1%) and 0.08 at most, but on rutile TiO₂(110) the thickness moved it by up to 0.3 eV (12%)."}, "adsorption_energy_eV": {"RPA+rSE": -1.33, "RPA": -1.03, "r²SCAN+rVV10": -1.53, "rev-vdW-DF2": -1.05, "RPBE-D3": -0.64, "HSE06-D3": -1.61, "ωB97M-V": -1.34}, "agreement": "All the methods agree on the sign.", "parts_of_RPA+rSE_eV": {"without_correlation": 0.7, "RPA_correlation": -1.73, "single_excitations": -0.3}, "structure": {"about": "In Å, from the slab's nearest atom, with z along the outward normal.", "cell_ang": [[11.87, 0.0, 0.0], [-4.945, 11.033, 0.0], [0.0, 0.0, 30.0]], "adsorbate": ["Mo 0.29 -1.33 2.79", "C -1.08 -0.44 4.10", "O -1.80 0.01 4.85", "C -0.54 -0.04 1.22", "O -1.61 0.66 1.25", "C -1.07 -2.49 1.92", "O -1.85 -3.01 1.23", "C 1.62 0.23 2.97", "O 2.34 1.11 2.88", "C 0.85 -2.51 4.37", "O 1.13 -3.17 5.26", "C 1.77 -2.23 1.81", "O 2.70 -2.78 1.36"], "nearest_atoms_of_the_slab": ["O 0.00 0.00 0.00", "Hf -1.85 0.95 -0.91", "Hf -2.34 -3.06 -1.11", "Hf 3.88 -2.82 -0.82", "O 2.74 -0.88 -0.56", "O 2.68 -4.73 -0.65", "O -2.92 -0.99 -0.64", "O -0.29 -2.47 -1.16", "O -3.54 -4.63 -0.50", "O -1.10 -4.82 -1.01", "O -2.90 2.79 -0.51", "O -0.46 2.51 -0.99", "O 5.43 -3.69 0.00", "Hf 0.98 -0.91 -1.63", "O 2.03 -2.71 -2.19", "O -0.79 0.06 -2.46", "O 5.16 -1.13 -0.92", "Hf 0.80 -4.29 -1.49"]}, "run_times": ["the RPA on PBEsol's orbitals, in the DFT code, 2 runs (108 to 121 atoms): 87 to 90 s each on one H200.", "the RPA on PBEsol's orbitals, for the free adsorbate, in the DFT code (13 atoms): 70 s on one H200."]}